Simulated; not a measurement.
{"formula": "HfZr3Co8", "space_group": "R3m", "property": "electric field gradients and quadrupole couplings", "method": {"name": "r²SCAN", "program": "dft", "known_error": "In our tests on 74 crystals, none a known magnet or with a U, 83 quadrupole couplings lay typically 10% from the measured ones, but small ones can be far off, and in four salts with nearly degenerate d orbitals Fe's Mössbauer splittings were mostly 1.6 to 3 times too large."}, "notes": ["The gradients are for atoms at rest. Vzz is the tensor's principal value of largest size. A coupling is the size of eQVzz/h, for the isotope's tabulated quadrupole moment Q (Stone, IAEA, INDC(NDS)-0833, 2021). A site's number counts its element's sites in the structure's order.", "Spin–orbit coupling is left out, which can move the gradients at and beside Hf. In our tests it moved some heavy elements' by next to nothing, and Bi's in Bi₂Se₃ by over half.", "The gradients are those of the magnetic state, whose order, uneven filling of the orbitals or slight distortion can give a site a gradient or an asymmetry that the structure's symmetry forbids. Where it makes a site's atoms differ, the largest is given. An NQR line leaves out the hyperfine field of that order, which would split it.", "The remaining notes are on the crystal's structure and ground state.", "r²SCAN puts the magnetic metals Cr, Fe and Co too low in energy beside many of their compounds, so one that has been made can seem unstable, most of all where that element is among its competing phases.", "r²SCAN can give a metal moments that are too large, or that the real one lacks, and can choose the wrong order."], "caution": "Some of these results are doubtful; see the notes after them.", "values": {"sites": {"Hf": {"Vzz_1e21_V_per_m2": 0.13, "asymmetry": 0.0, "isotope": "177Hf", "quadrupole_coupling_size_MHz": 10.5, "highest_NQR_line_MHz": 2.25}, "Zr1": {"Vzz_1e21_V_per_m2": -0.36, "asymmetry": 0.0, "isotope": "91Zr", "quadrupole_coupling_size_MHz": 1.51, "highest_NQR_line_MHz": 0.454}, "Zr2": {"Vzz_1e21_V_per_m2": -0.09, "asymmetry": 0.0, "isotope": "91Zr", "quadrupole_coupling_size_MHz": 0.363, "highest_NQR_line_MHz": 0.109}, "Zr3": {"Vzz_1e21_V_per_m2": 0.36, "asymmetry": 0.0, "isotope": "91Zr", "quadrupole_coupling_size_MHz": 1.52, "highest_NQR_line_MHz": 0.455}, "Co1": {"Vzz_1e21_V_per_m2": -4.11, "asymmetry": 0.0, "Vzz_axis": "along c", "isotope": "59Co", "quadrupole_coupling_size_MHz": 41.7, "highest_NQR_line_MHz": 8.93}, "Co2": {"Vzz_1e21_V_per_m2": -3.63, "asymmetry": 0.0, "Vzz_axis": "along c", "isotope": "59Co", "quadrupole_coupling_size_MHz": 36.8, "highest_NQR_line_MHz": 7.89}, "Co3": {"Vzz_1e21_V_per_m2": -3.88, "asymmetry": 0.0, "Vzz_axis": "at 35° to its shortest bond (to Co)", "isotope": "59Co", "quadrupole_coupling_size_MHz": 39.4, "highest_NQR_line_MHz": 8.44}, "Co4": {"Vzz_1e21_V_per_m2": -3.88, "asymmetry": 0.01, "Vzz_axis": "at 35° to its shortest bond (to Co)", "isotope": "59Co", "quadrupole_coupling_size_MHz": 39.4, "highest_NQR_line_MHz": 8.45}}}, "structure": {"cell": {"a": 4.902, "c": 24.017}, "sites": [["Hf", "3a", 0, 0, 0], ["Zr", "3a", 0, 0, 0.1248], ["Zr", "3a", 0, 0, 0.5], ["Zr", "3a", 0, 0, 0.6251], ["Co", "3a", 0, 0, 0.3126], ["Co", "3a", 0, 0, 0.8125], ["Co", "9b", 0.1663, 0.8337, 0.8962], ["Co", "9b", 0.1667, 0.8333, 0.3954]], "relaxed_in": "r²SCAN", "starting_structure": "a calculated one from the Alexandria database"}, "ground_state": {"method": "r²SCAN", "program": "dft", "energy_above_hull_meV_per_atom": 35, "magnetic_order": "ferromagnetic"}, "notes_on_the_results": {"notes": ["By Löwdin's projections, Co1's d orbitals hold 7.78 electrons, and dxy + dx²−y² − (dxz + dyz)/2 − dz² is 0.00, with z along the axis of Vzz; Co3's d orbitals hold 7.78 electrons, and dxy + dx²−y² − (dxz + dyz)/2 − dz² is +0.01, with z along the axis of Vzz; Co4's d orbitals hold 7.78 electrons, and dxy + dx²−y² − (dxz + dyz)/2 − dz² is 0.00, with z along the axis of Vzz. These counts move charge from anions to cations, so they compare only between sites with like neighbours, and to about 0.03 electron. A positive imbalance makes Vzz more positive, but uneven p orbitals, which aren't counted, often outweigh it.", "At Hf, Zr1, Zr2 and Zr3, a coarser mesh of k-points may change the gradient by up to a quarter, or by 0.04 × 10²¹ V/m² where it is small."]}, "run_times": {"this_property": ["r²SCAN single point with electric field gradients, 2 runs (12 atoms, spin-polarised): 57 s (500 k-points) and 2.1 min (1,323 k-points) on 16 vCPUs (AMD EPYC).", "r²SCAN single point (12 atoms, 512 k-points, spin-polarised): 90 s on 16 vCPUs (AMD EPYC).", "Together these used 73 vCPU-minutes."]}}